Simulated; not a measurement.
{"material": "amorphous Ge₂₅As₁₀Se₆₅", "nominal_atomic_percent": {"As": 10.0, "Ge": 25.0, "Se": 65.0}, "how_its_cells_were_made": "A learned potential (a NEP) cooled 6 melts of about 100 atoms (starting temperature 1200 K) at 0.7 K/ps, under 0.3 GPa, and another, PET-MAD, annealed them. VASP, in r²SCAN+rVV10 without spin, then relaxed each glass's atoms and volume at 0 K. The melts were cooled under a load, which was chosen to bring six trial glasses near their measured densities. So fast a quench leaves more disorder than a real glass has, and the composition may really crystallise or unmix.", "cell": "Number 6 of 6. One cell's values scatter about the glass's.", "atoms_in_the_cell": {"As": 10, "Ge": 25, "Se": 65}, "structure": {"method": "A learned potential's quench, last relaxed in r²SCAN+rVV10 by our DFT code.", "cubic_cell_side_angstrom": 14.516, "positions_angstrom": {"As": [[13.66, 13.81, 0.17], [8.64, 11.23, 5.62], [0.22, 6.29, 3.94], [7.9, 1.62, 13.45], [6.82, 1.51, 2.88], [8.57, 13.01, 8.62], [2.96, 10.72, 12.7], [6.33, 8.47, 6.64], [6.02, 4.46, 8.26], [10.8, 3.75, 13.65]], "Ge": [[14.07, 10.58, 11.96], [13.27, 5.9, 9.25], [12.05, 12.36, 1.42], [1.12, 11.09, 8.72], [0.27, 11.01, 5.86], [11.76, 6.28, 5.91], [8.84, 10.41, 0.66], [8.86, 6.84, 14.43], [1.54, 13.62, 11.26], [6.56, 12.86, 2.28], [4.85, 5.94, 5.04], [5.89, 8.91, 13.61], [5.08, 0.54, 4.39], [14.49, 9.62, 2.73], [1.89, 2.67, 12.66], [7.83, 1.73, 6.47], [6.97, 11.22, 9.01], [11.26, 2.61, 6.03], [6.14, 7.77, 9.97], [2.83, 3.74, 4.14], [4.89, 2.62, 13.11], [7.18, 12.86, 12.25], [13.8, 5.01, 12.02], [11.57, 7.86, 11.9], [12.7, 0.55, 3.68]], "Se": [[9.99, 0.73, 6.82], [13.11, 6.85, 13.36], [12.76, 10.1, 1.19], [2.82, 1.38, 4.3], [6.53, 7.03, 0.39], [9.55, 4.81, 0.95], [13.42, 9.41, 4.81], [2.98, 5.02, 6.16], [9.42, 6.82, 12.11], [4.26, 10.22, 0.2], [4.56, 8.03, 8.24], [13.62, 0.25, 5.87], [12.02, 7.87, 9.57], [10.02, 12.4, 0.13], [13.78, 12.85, 11.31], [4.66, 8.09, 11.78], [13.52, 2.43, 6.74], [2.96, 13.15, 13.09], [13.89, 6.03, 6.99], [0.74, 7.5, 1.92], [8.02, 9.12, 9.54], [3.12, 1.62, 14.38], [6.22, 1.2, 11.73], [7.24, 10.55, 2.4], [7.15, 5.63, 10.03], [11.36, 2.48, 3.66], [7.85, 10.17, 13.0], [2.48, 12.94, 9.19], [5.89, 0.42, 6.66], [12.31, 6.21, 3.61], [7.74, 3.02, 4.5], [0.88, 10.26, 13.89], [9.3, 9.04, 4.85], [10.09, 8.43, 1.14], [5.86, 13.9, 0.39], [11.96, 0.45, 13.36], [13.58, 11.77, 7.75], [3.57, 4.16, 11.87], [4.91, 8.28, 4.68], [14.3, 0.75, 1.9], [12.22, 4.14, 10.46], [10.02, 11.33, 7.54], [6.17, 11.04, 6.69], [0.97, 12.65, 4.28], [1.9, 11.0, 2.89], [4.67, 4.75, 2.99], [6.62, 3.5, 14.39], [8.28, 14.17, 3.3], [10.86, 1.73, 0.48], [2.18, 10.04, 6.88], [5.5, 11.99, 10.64], [9.27, 2.98, 11.97], [0.86, 9.41, 10.34], [6.87, 5.68, 6.3], [4.74, 12.76, 3.84], [10.29, 4.64, 6.78], [0.74, 4.1, 3.06], [11.72, 10.2, 12.2], [7.88, 2.94, 8.49], [10.49, 8.18, 6.75], [0.05, 3.66, 13.77], [1.27, 1.4, 10.76], [9.3, 13.11, 10.83], [0.85, 5.79, 10.4], [11.61, 12.95, 3.65]]}}, "density": {"method": "The volume that VASP's r²SCAN+rVV10 gave after the learned potential's quench.", "known_error": "It was about 4% under the measured density in 32 chalcogenide glasses and films.", "g_per_cm3": 4.18}, "thermal_conductivity": {"method": "Calculated by the harmonic theory of Allen and Feldman, in r²SCAN+rVV10 without spin, by our plane-wave PAW DFT code. That relaxed the cell's atoms again at its volume, to 0.003 eV/Å, and found its force constants by perturbation theory, at 300 eV and Γ. They were interpolated to 4×4×4 wavevectors, with the long-ranged forces of the Born charges. A mode's diffusivity sums its couplings to the others by the heat flux, and we gave that sum's delta function a Gaussian's standard deviation of 0.4 meV, which is four spacings of the lower half of the modes. The modes have Bose–Einstein statistics, and the structure is frozen at every temperature. Anharmonicity, the long free paths of sound waves, any electrons' heat and a film's interfaces are left out.", "known_error": "It usually reads low, and it failed its check on changes. For about 35 chalcogenide glasses and films at room temperature, it gave a median of about 0.75 of the measured value, and 0.6 to 1.15 for eight in ten. Most bulk selenides read about 0.7, as did Ge₂Sb₂Te₅, the best-measured film, while one laboratory's films and two Te-rich glasses mostly read high. It followed the changes among bulk Ge–Ga–Se glasses, but among like tellurides it did worse than assuming none. Other temperatures are unchecked, and many such glasses soften or crystallise below 600 K.", "at_300_k_w_per_m_k": 0.145, "along_x_y_and_z_at_300_k_w_per_m_k": [0.143, 0.169, 0.123], "by_temperature_w_per_m_k": {"100 K": 0.127, "150 K": 0.136, "200 K": 0.141, "250 K": 0.143, "300 K": 0.145, "400 K": 0.146, "500 K": 0.147, "600 K": 0.147}}, "dielectric_response": {"method": "Perturbation theory in r²SCAN+rVV10 by our DFT code, on one shifted k-point, with the ions' part from the harmonic modes at Γ. One soft mode can dominate that part in a cell.", "known_error": "These weren't checked against measurements, and defect levels in a quenched cell's gap can inflate them. In 99 chalcogenide cells the electronic constant was a median 6% above that of a method in VASP, and the static one 9%.", "electronic_dielectric_constant": 6.47, "static_dielectric_constant": 9.52, "mean_born_charges_e": {"As": 1.68, "Ge": 2.39, "Se": -1.18}}, "run_times": ["r²SCAN+rVV10 relaxation, perturbation theory with a field and Allen–Feldman sums in our DFT code (100 atoms): 1,142 s on 16 vCPUs (AMD EPYC)."]}